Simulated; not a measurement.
{"formula": "MgMn3Rh3P4", "space_group": "P-6m2", "property": "altermagnetism and spin splitting", "method": {"name": "r²SCAN", "program": "dft", "known_error": "Its classing of a given order agreed with a second analysis for all 137 antiferromagnets in our tests, so it is as sure as the calculated order and structure."}, "notes": ["These values belong to the calculated collinear order, which may well not be the real one, and another order would have others.", "The remaining notes are on the crystal's structure and ground state.", "r²SCAN can give a metal moments that are too large, or that the real one lacks, and can choose the wrong order."], "values": {"is_altermagnet": false, "largest_spin_moment_within_a_sphere_μB": 3.26}, "structure": {"cell": {"a": 7.06, "c": 3.519}, "sites": [["Mg", "1a", 0, 0, 0], ["Mn", "3j", 0.54, 0.46, 0], ["Rh", "3k", 0.1979, 0.8021, 0.5], ["P", "1c", "1/3", "2/3", 0], ["P", "3k", 0.8215, 0.1785, 0.5]], "relaxed_in": "r²SCAN", "starting_structure": "a calculated one from the Open Quantum Materials Database"}, "ground_state": {"method": "r²SCAN", "program": "dft", "energy_above_hull_meV_per_atom": 1, "magnetic_order": "antiferromagnetic"}, "notes_on_the_results": {"notes": ["In the calculated order, spins are parallel out to 2.68 Å, and opposed in all of the Mn–Mn pairs at 3.52 Å and in none at 4.38 Å. The real crystal's pattern can be another.", "It isn't an altermagnet, since a translation takes one spin's atoms to the other's, which makes the two spins' bands the same at every k-point. None of the orders that were searched is one."]}}